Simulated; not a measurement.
{"formula": "CdGa4P4S", "space_group": "R3m", "property": "point defect", "of": {"defect": "In on Cd's site"}, "method": {"name": "HSE06 supercell at one k-point, with the atoms held where r²SCAN left them after a search in PBEsol, and corrected for its size", "program": "VASP 6.6.1, with our DFT code for the band gap and the permittivities, and pydefect 0.10.1 for the correction", "known_error": "Twenty donors' levels were 0.13 eV from measured ones on average, but the eight deeper than 0.1 eV were 0.3 off and the worst 1.2."}, "notes": ["Charges from +1 to −1 were calculated, in a supercell of 70 atoms whose images lie 10.3 Å apart. There, at one mean-value k-point, away from Γ, VASP relaxed eleven defect structures with PBEsol, and then, with r²SCAN, the best at each charge that the defect held. A relaxation stops, often at its first step in the second functional, once it is predicted to gain under 4 meV more in the first or 8 meV in the second, and that gain is counted. One that runs out of steps may have up to 50 meV left. The size correction (after Kumagai and Oba) uses a static permittivity of 11.1 to 11.2 by axis.", "Only the nearest neighbours are listed, so longer bonds may be left out.", "The remaining notes are on the crystal's structure and ground state.", "The gap in r²SCAN is typically 20 to 30% too narrow, by our tests."], "caution": "Some of these results are doubtful; see the notes after them.", "structure": {"cell": {"a": 3.885, "c": 48.454}, "sites": [["Cd", "3a", 0, 0, 0], ["Ga", "3a", 0, 0, 0.1969], ["Ga", "3a", 0, 0, 0.4007], ["Ga", "3a", 0, 0, 0.5947], ["Ga", "3a", 0, 0, 0.7988], ["P", "3a", 0, 0, 0.0516], ["P", "3a", 0, 0, 0.2459], ["P", "3a", 0, 0, 0.4497], ["P", "3a", 0, 0, 0.8478], ["S", "3a", 0, 0, 0.6421]], "relaxed_in": "r²SCAN", "starting_structure": "a calculated one, made by putting other elements into a structure from the Materials Project or the Crystallography Open Database and relaxing it with the learned potential PET-OMat"}, "values": {"host_band_gap_eV": 2.36, "stable_charges": null, "transition_levels": [{"charges": "+1/-1", "above_valence_band_eV": null, "below_conduction_band_eV": null}]}, "ground_state": {"method": "r²SCAN", "program": "our DFT code", "energy_above_hull_meV_per_atom": 21, "magnetic_order": "none"}, "notes_on_the_results": {"notes": ["VASP then ran HSE06 on three of the defect's structures and on the perfect cell, with the atoms held. Those are the states that were stable in r²SCAN or might become so, and the hybrid hasn't tested any other charge. The valence-band top is the perfect cell's highest level, moved by r²SCAN's step from its k-point to the true top, and the gap of 2.4 eV is HSE06's by our DFT code.", "As the Fermi level rises through the gap, the defect's charge seems to go from +1 to −1. (+1/−1) isn't settled: at a charge of 0, the study in r²SCAN, with self-interaction taken out, traps its electron, and the hybrid binds it less than that study does, and by under 0.6 eV if at all, on a structure from that study. Whatever that state's energy, the charges +1 and −1 cross 2.08 eV above the valence-band top and 0.28 eV below the conduction-band bottom, so the donor level is at least that deep. The charge of −1 may not be stable at all, since the state at a charge of 0 may lie lower.", "Counting from the valence-band top, the study from r²SCAN's energies, in the same gap, has (+1/−1) at 1.98 eV.", "At a charge of +1, it has 3 S at 2.47 Å and 1 P at 2.51 Å, where Cd had 1 P at 2.50 Å and 3 S at 2.54 Å. At a charge of −1, it has 1 P at 2.63 Å, 3 S at 2.64 to 2.95 Å and 2 Cd at 3.02 Å, where Cd had 1 P at 2.50 Å and 3 S at 2.54 Å, and lies 0.8 Å off the site.", "These further numbers aren't settled. A state at a charge of 0 isn't counted, since a carrier is bound less than in r²SCAN with its self-interaction taken out. If it is counted, then by HSE06's own states, at +1, 0 and −1, the metastable (+1/0) lies 0.19 eV below the conduction-band bottom. The energy of so spread an electron depends on the cell. At its one k-point, the perfect crystal's lowest empty level lies 0.12 eV above the conduction-band bottom, and the electron gains up to 0.09 eV by exchange with itself."]}, "run_times": {"this_property": ["Our DFT code, r²SCAN single point (10 atoms, 49 k-points): 6 s on 4 vCPUs (Intel Xeon Platinum 8375C).", "Our DFT code, HSE06 single point with band energies (10 atoms, 49 k-points, bands at 1 k-point): 39 s on 16 vCPUs (AMD EPYC).", "Our DFT code, r²SCAN single point with band energies (10 atoms, 121 k-points, bands at 4 k-points): 23 s on 4 vCPUs (Intel Xeon Platinum 8259CL).", "Our DFT code, r²SCAN DFPT Γ-point phonons, permittivity and Born charges with their ground state (10 atoms, 100 k-points, 675-point k-mesh for the density and further k-points of its own for the field's response): 76 s on 16 vCPUs (Intel Xeon).", "pydefect, finite-size charge corrections, 16 runs: 2 to 4 s each on 4 vCPUs (AMD EPYC), summing to 43 s.", "Its runs, timed or not, include those on the perfect crystal, and the semilocal search for the defect's structures."]}}